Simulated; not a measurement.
{"formula": "MoMn2P12", "space_group": "C2/c", "property": "surface energy and band edges", "of": {"face": "(1 0 -1)", "termination": "P, with 3 P at 0.21 Å beneath it as cut"}, "method": {"name": "r²SCAN on a slab, with HSE06 for the band edges that are marked so", "program": "dft", "known_error": "In our tests on ten faces, ionisation energies were on average 0.4 eV off in HSE06 and 0.8 in r²SCAN, and up to 1.1 and 1.7 too low (MgO), and seven faces' affinities 0.3 and 0.4 eV off on average, and up to 0.9 and 1.2; the surface energy is untested."}, "notes": ["The slab has no spin, so any moment that Mn would take up at the face is left out.", "The band edges given are the crystal's own.", "Broken P–P bonds may be left dangling, and a face that rebonds can have a far lower energy and other band edges.", "The surface stress is rough: in our test on one face of a metal, it went from 0.8 to 1.9 N/m with the mesh and the thickness.", "The cut breaks 7.1 P–P (2.29 to 2.30 Å) and 4.7 Mn–P (2.29 Å) bonds per nm², for the two new faces together.", "The slab is bare and stoichiometric. A learned potential (PET-OMat) chose its cut and starting positions, from which r²SCAN relaxed it, with its middle held. A reconstruction may have been missed."], "caution": "Some of these results are doubtful; see the notes after them.", "structure": {"cell": {"a": 15.977, "b": 5.72, "c": 10.572, "beta": 115.95}, "sites": [["Mo", "4e", 0, 0.1952, 0.25], ["Mn", "8f", 0.1806, 0.3093, 0.0458], ["P", "8f", 0.0332, 0.4548, 0.9266], ["P", "8f", 0.0616, 0.1399, 0.6668], ["P", "8f", 0.1165, 0.0518, 0.5046], ["P", "8f", 0.1532, 0.325, 0.241], ["P", "8f", 0.1781, 0.3239, 0.8366], ["P", "8f", 0.2271, 0.323, 0.5751]], "relaxed_in": "r²SCAN", "starting_structure": "a calculated one from the Materials Project", "slab": {"atoms": 120, "thickness_A": 20.5, "surface_cell": {"a": 5.72, "b": 14.81, "gamma": 90.0}}}, "values": {"surface_energy_J_per_m2": 1.18, "ionisation_energy_eV": 5.39, "electron_affinity_eV": 5.14, "ionisation_energy_hse06_eV": 5.63, "electron_affinity_hse06_eV": 4.87, "work_function_eV": 5.29, "gap_at_face_eV": 0.0, "tensile_surface_stress_averaged_over_directions_N_per_m": 0.8, "outer_atoms_move_out_from_slab_middle_A": {"P": 0.12}}, "ground_state": {"method": "r²SCAN", "program": "dft", "energy_above_hull_meV_per_atom": 11, "magnetic_order": "none"}, "notes_on_the_results": {"notes": ["The face has states of its own at the Fermi level. Moments or a larger reconstruction could open a gap and lower the energy.", "HSE06 was run on a mesh that is coarse for a slab with no gap, so its band edges are less sure.", "The remaining notes are on the crystal's structure and ground state.", "In r²SCAN, a gap as narrow as this crystal's is often half the real one, or less."]}, "run_times": {"this_property": ["The learned potential PET-OMat, first guess at the structure, which DFT may not use (30 atoms): 8 s on 4 vCPUs (Intel Xeon).", "The learned potential PET-OMat, screening and relaxations of candidate slabs, 4 runs: from 1.8 min (at most 128 atoms, 1 face) to 7.8 min (at most 128 atoms, 12 faces) on 16 vCPUs, summing to 14 min.", "r²SCAN relaxation in a fixed cell, 9 runs (cell with vacuum): from 36 s (60 atoms, 12 k-points, 7 steps) to 2.2 min (90 atoms, 28 k-points, 7 steps) on 16 vCPUs (AMD EPYC), summing to 13 min.", "r²SCAN single point, 12 runs: from 18 s (60 atoms, 8 k-points, cell with vacuum) to 3.8 min (90 atoms, 70 k-points, cell with vacuum) on 16 vCPUs (AMD EPYC), summing to 19 min.", "HSE06 single point with band energies (30 atoms, 36 k-points, bands at 4 k-points): 37 s on 16 vCPUs (AMD EPYC).", "r²SCAN single point with band energies (30 atoms, 36 k-points, bands at 1 k-point): 34 s on 4 vCPUs (AMD EPYC).", "r²SCAN single point with band energies (30 atoms, 50 k-points, bands at 1 k-point): 11 s on 16 vCPUs (AMD EPYC).", "HSE06 single point, 3 runs (cell with vacuum): from 3.2 min (60 atoms, 8 k-points) to 13 min (90 atoms, 8 k-points) on 16 vCPUs (AMD EPYC), summing to 20 min.", "Together these used 18 vCPU-hours.", "These runs were for 3 cuts of its faces together."]}}